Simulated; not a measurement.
{"formula": "Mn2FeO4", "space_group": "C2/m", "property": "plasma frequency and Fermi velocity", "method": {"name": "r²SCAN+U (U = 1.7 eV on Mn and 2.5 eV on Fe)", "program": "The DFT code and BoltzTraP2 26.3.1", "known_error": "In our tests on 28 metals, its plasma frequencies missed the measured ones by 13% in the median and were mostly too high, most of all in the magnets Fe and FeSn, at 1.7 and 2.6 times the measured."}, "notes": ["BoltzTraP2 interpolated the bands from 1022 irreducible k-points. The sums over the Fermi surface are at 300 K, without spin–orbit coupling. The plasma frequency is Drude's, unscreened. All electrons are taken to have one mean free path λ, which isn't calculated. Correlations that make electrons heavier are left out.", "These figures depend on the U, and this method can leave a real Mott insulator metallic.", "These are the figures of the magnetic order that is given, and can change much with that order.", "The remaining notes are on the crystal's structure and ground state.", "r²SCAN+U can choose the wrong magnetic order, or give one to a crystal that really has none."], "caution": "The crystal's structure or ground state is in some doubt; see the notes after the results.", "values": {"plasma_frequency_eV": 1.23, "rms_fermi_velocity_1e5_m_per_s": 1.39, "resistivity_times_mean_free_path_1e-16_ohm_m2": 49.8, "lowest_plasma_frequency_eV": 0.46, "highest_plasma_frequency_eV": 1.93, "resistivity_times_mean_free_path_along_best_axis_1e-16_ohm_m2": 21.6, "resistivity_times_mean_free_path_along_worst_axis_1e-16_ohm_m2": 229, "spin_polarisation_of_current_percent": 100}, "structure": {"cell": {"a": 10.616, "b": 5.868, "c": 5.912, "beta": 123.25}, "sites": [["Mn", "2a", 0, 0, 0], ["Mn", "2c", 0, 0, 0.5], ["Mn", "4e", 0.25, 0.25, 0], ["Fe", "4i", 0.3744, 0, 0.6138], ["O", "4i", 0.2425, 0, 0.2281], ["O", "4i", 0.2537, 0, 0.7666], ["O", "8j", 0.0016, 0.2349, 0.7336]], "relaxed_in": "r²SCAN+U (U = 1.7 eV on Mn and 2.5 eV on Fe)", "starting_structure": "a calculated one from the Materials Project"}, "ground_state": {"method": "r²SCAN+U", "program": "dft", "energy_above_hull_meV_per_atom": 37, "magnetic_order": "ferrimagnetic", "kind_of_order_is_decided_in_this_method": false}, "notes_on_the_results": {"notes": ["The plasma frequency is 1.93 eV along b, 0.78 at 3° from c and 0.46 at 3° from the normal to the bc plane, with a root mean square of 1.23.", "The resistivity times λ is 21.6 × 10⁻¹⁶ Ω m² along b, 104 at 5° from c and 229 at 5° from the normal to the bc plane, with a harmonic mean of 49.8.", "The mean plasma frequency is 1.23 eV for the majority spin and 0.00 eV for the minority spin, which add in squares. In these sums the two spins have 0.33 and 0.00 states per eV and atom. With one relaxation time, the current's spin polarisation is 100%, in favour of the majority spin.", "The remaining notes are on the crystal's structure and ground state.", "The crystal's relaxation began in space group Cm with 14 atoms in the primitive cell, and ended within 0.03 Å of the higher symmetry of space group C2/m.", "Another structure of this formula, one from the Materials Project in space group Imma, lies 18 meV per atom below the crystal.", "The crystal comes out as a metal with its U, which suits insulators: a U favours moments, and an order of charges or orbitals that would open a gap can be missed."]}, "run_times": {"this_property": ["r²SCAN+U single point with band energies, 6 runs (14 atoms, 576 k-points, spin-polarised): from 25 s (bands at 134 k-points) to 81 s (bands at 320 k-points) on 16 vCPUs, summing to 5.1 min.", "BoltzTraP2, band interpolation and Boltzmann transport, 3 runs (14 atoms, 5 bands): from 4 s (134 irreducible k-points) to 6 s (1,022 irreducible k-points) on 4 vCPUs (Intel Xeon), summing to 15 s.", "Together these used 82 vCPU-minutes."]}}